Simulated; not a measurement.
{"formula": "In2Si2O7", "space_group": "C2/m", "property": "surface energy and band edges", "of": {"face": "(1 1 0)", "termination": "2 O, with In at 0.43 Å beneath it as cut"}, "method": {"name": "r²SCAN on a slab, with HSE06 for the band edges that are marked so", "program": "dft", "known_error": "In our tests on ten faces, ionisation energies were on average 0.4 eV off in HSE06 and 0.8 in r²SCAN, and up to 1.1 and 1.7 too low (MgO), and seven faces' affinities 0.3 and 0.4 eV off on average, and up to 0.9 and 1.2; the surface energy is untested."}, "notes": ["The band edges are the crystal's own, and leave out the face's states in the gap.", "The cut breaks 15.7 In–O (2.15 to 2.25 Å) bonds per nm², for the two new faces together.", "The slab is bare and stoichiometric. A learned potential (PET-OMat) chose its cut and starting positions, from which r²SCAN relaxed it, with its middle held. A reconstruction may have been missed.", "The remaining notes are on the crystal's structure and ground state.", "The gap in r²SCAN is typically 20 to 30% too narrow, by our tests."], "structure": {"cell": {"a": 6.65, "b": 8.634, "c": 4.711, "beta": 102.82}, "sites": [["In", "4g", 0, 0.3078, 0], ["Si", "4i", 0.2201, 0, 0.4101], ["O", "2c", 0, 0, 0.5], ["O", "4i", 0.3897, 0, 0.7171], ["O", "8j", 0.2349, 0.1558, 0.2186]], "relaxed_in": "r²SCAN", "starting_structure": "a measured one from the Crystallography Open Database", "slab": {"atoms": 33, "thickness_A": 15.6, "surface_cell": {"a": 4.71, "b": 5.45, "gamma": 82.2}}}, "values": {"surface_energy_J_per_m2": 1.05, "ionisation_energy_eV": 7.84, "electron_affinity_eV": 4.21, "ionisation_energy_hse06_eV": 8.6, "electron_affinity_hse06_eV": 3.89, "gap_at_face_eV": 3.0, "filled_surface_states_above_valence_top_eV": 0.28, "empty_surface_states_below_conduction_bottom_eV": 0.35, "tensile_surface_stress_averaged_over_directions_N_per_m": 3.5, "outer_atoms_move_out_from_slab_middle_A": {"O": {"least": -0.06, "greatest": 0.14}}}, "ground_state": {"method": "r²SCAN", "program": "dft", "energy_above_hull_meV_per_atom": 0, "magnetic_order": "none"}, "run_times": {"this_property": ["The learned potential PET-OMat, first guess at the structure, which DFT may not use (11 atoms): 11 s on 4 vCPUs (AMD EPYC).", "The learned potential PET-OMat, screening and relaxations of candidate slabs, 3 runs (at most 128 atoms): from 51 s (1 face) to 11 min (14 faces) on 16 vCPUs, summing to 13 min.", "r²SCAN relaxation in a fixed cell, 6 runs (cell with vacuum): from 26 s (22 atoms, 12 k-points, 6 steps) to 13 min (110 atoms, 6 k-points, 7 steps) on 16 vCPUs, summing to 17 min.", "r²SCAN single point, 6 runs: from 6 s (11 atoms, 100 k-points) to 23 s (33 atoms, 6 k-points, cell with vacuum) on 4 vCPUs (AMD EPYC), summing to 98 s.", "r²SCAN single point, 6 runs (cell with vacuum): from 11 s (33 atoms, 20 k-points) to 93 s (110 atoms, 12 k-points) on 16 vCPUs, summing to 3.0 min.", "r²SCAN single point with band energies, 3 runs (cell with vacuum): from 40 s (33 atoms, 20 k-points, bands at 38 k-points) to 4.5 min (110 atoms, 12 k-points, bands at 16 k-points) on 16 vCPUs (AMD EPYC), summing to 6.7 min.", "r²SCAN single point with band energies, 2 runs (11 atoms, bands at 1 k-point): 3 s (48 k-points) and 5 s (75 k-points) on 4 vCPUs (AMD EPYC).", "HSE06 single point with band energies (11 atoms, 48 k-points, bands at 3 k-points): 31 s on 16 vCPUs (AMD EPYC).", "HSE06 single point, 3 runs (cell with vacuum): from 1.9 min (22 atoms, 9 k-points) to 19 min (66 atoms, 4 k-points) on 16 vCPUs, summing to 24 min.", "Together these used 17 vCPU-hours.", "These runs were for 3 cuts of its faces together."]}}